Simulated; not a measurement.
{"formula": "MnF2", "space_group": "P4_2/mnm", "property": "the electronic and static permittivities, Born charges and optical vibrations at Γ", "method": {"name": "the dielectric response, starting from the crystal as relaxed in B3LYP", "program": "our DFT code", "run_in": "B3LYP", "as_run": ["Our DFT code calculated the response to a field and the vibrations at Γ by perturbation theory in B3LYP, for the relaxed crystal, in its magnetic order."], "by_quantity": ["birefringence: B3LYP, of the electrons alone, at long wavelengths; in size", "refractive index: B3LYP, of the electrons alone, at long wavelengths"], "in_general": "Perturbation theory gives the electronic permittivity and, except in most magnets, the Born charges. Where it can't take the ground state's functional, another stands in. Harmonic vibrations give the ions' part. Against measurements, r²SCAN's electronic permittivity was typically 5% off (HSE06's 2%), at worst 31% high or 66% low, and the top frequency 3%. Across 120 crystals, r²SCAN's static permittivity was typically 4% off below 20, and 21% above. Our DFT code gives the electrons' response and force constants. A repeat uses VASP. Our own scripts take slopes where runs give only forces or Berry phases, impose symmetry and sum rules, find the modes, and apply Gonze and Lee's formulas."}, "structure": {"cell": {"a": 4.934, "c": 3.321}, "sites": [["Mn", "2a", 0, 0, 0], ["F", "4f", 0.3042, 0.3042, 0]], "relaxed_in": "B3LYP", "starting_structure": "a measured one from the Crystallography Open Database"}, "values": {"electronic_permittivity": 2.31, "static_permittivity": 7.7, "refractive_index": 1.521, "birefringence": 0.026, "lowest_optical_vibration_at_Γ_in_cm⁻¹": 74, "highest_vibration_at_Γ_without_the_longitudinal_shift_in_cm⁻¹": 463, "highest_vibration_at_Γ_with_the_longitudinal_shift_in_cm⁻¹": 476}, "notes_on_the_results": {"notes": ["Our DFT code calculated the response to a field and the vibrations at Γ by perturbation theory in B3LYP, for the relaxed crystal, in its magnetic order.", "Electronic permittivity ε∞, with the ions held: 2.29 in the plane of a and b and 2.37 along c, with a mean of 2.31. Well below the gap and above the vibrations, the mean gives a refractive index of 1.521, and the birefringence is 0.026, with the higher index for a field along c.", "Born charges in e, as means over directions: Mn +2.36 (principal values +2.11, +2.45 and +2.53), F −1.18 (principal values −1.57, −1.27 and −0.71).", "Static permittivity, with the ions free and the cell held: 7.80 in the plane of a and b and 7.43 along c, with a mean of 7.68. Of the 5.36 that the ions add to the mean, 2.35 comes from the vibration at 163 cm⁻¹ (kinetic energy 73% F and 27% Mn), 1.69 from that at 262 cm⁻¹ (59% F and 41% Mn) and 1.19 from that at 334 cm⁻¹ (84% F and 16% Mn). The polar vibrations' mean frequency, weighted by what each adds and taken over inverse squares, is 206 cm⁻¹.", "Optical vibrations at Γ, without the longitudinal shift, in cm⁻¹: 74, 121, 163* (×2), 221 (×2), 229, 249* (×2), 262*, 302, 311, 334* (×2), 463. Those marked * are infrared-active. The lowest one's kinetic energy is 100% F, and the highest one's 100% F. With the field that a long polar wave brings, the highest frequency in any direction is 476 cm⁻¹, and that vibration's kinetic energy is 69% F and 31% Mn."]}, "run_times": {"this_calculation": ["Our DFT code, B3LYP DFPT Γ-point phonons with their ground state (6 atoms, 175 k-points, spin-polarised): 9.7 min on 32 vCPUs (Intel Xeon).", "Our DFT code, B3LYP single point (6 atoms, 45 k-points, spin-polarised): 9 s on 16 vCPUs (Intel Xeon).", "Our DFT code, B3LYP DFPT permittivity and Born charges with their ground state (6 atoms, 45 k-points, spin-polarised): 58 s on 16 vCPUs (Intel Xeon).", "Together these used 5.5 vCPU-hours."]}}